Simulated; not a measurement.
{"pair": "Na–Si", "atomic_numbers": [11, 14], "series": ["Short-range repulsion between Na and another atom", "Short-range repulsion between Si and another atom"], "about": "The energy of two neutral atoms as they're pushed together, over that of the separate atoms in the same method. It sets how an ion scatters and slows in plasma etching, sputtering and implantation. Each value is that of the lowest electronic state found with the nuclei at rest. A real collision can be too fast to stay in that state, and can eject electrons, and in a solid the neighbours change the last few eV.", "method": "All-electron calculations in PySCF, spin-unrestricted, with scalar relativity (spin-free X2C), Gaussian nuclei, density fitting and no spin–orbit coupling. The basis is Dyall's uncontracted all-electron triple-zeta one, to which we added even-tempered diffuse functions, and d and f functions in its gaps. It has no counterpoise correction. Of the functionals, r²SCAN is the main one, and only ωB97M-V has a term for dispersion.", "search": "At each distance r²SCAN searched the spins and the numbers of filled σ, π, δ and φ orbitals, in the like double-zeta basis, with real orbitals and the symmetry C2v. It moved one electron at a time, tried the neighbouring distances' configurations and orbitals, and tried opposite spins on the two atoms. The other methods ranked up to twelve of its configurations within 2 eV of its lowest, in that basis. Its own lowest few and each of theirs were then run in the triple-zeta basis, where each method gives its lowest. They all start from r²SCAN's orbitals, so they can miss a state that it puts higher or lacks, as where Hartree–Fock would part the two spins further, or slide into another of the same symmetry. No solution's stability was tested, so one may be a saddle point, and too high. For each free atom, up to eight within 2 eV were run in every method. A d-block atom was also run from every high-spin filling of its s and d orbitals, and of their hybrids. Under about 100 eV, Hartree–Fock then made a like search of its own for the pair, and gives the lower of its two results. MP2 and CCSD(T) weren't run on that search's states.", "correlated_methods": "CCSD(T) is unrestricted MP2 in the triple-zeta basis, plus the difference between CCSD(T) and MP2 in the double-zeta one, without its highest empty orbitals. For the pair it's the lowest over the configurations that are lowest in r²SCAN, ωB97M-V or MP2. A run with an amplitude over 0.6 has broken down, and isn't counted, for the pair or for an atom. CCSD(T) also needs the same Hartree–Fock determinant in both bases. So under 100 eV it isn't given where a jump in the difference between their MP2 correlation energies suggests otherwise, as at about 0.2% of points. MP2 and CCSD(T) correlate all 25 electrons.", "formulas": "ZBL, Kr–C and Molière aren't calculations of this pair. They're the general screened Coulomb formulas that simulators of sputtering and implantation use, with the last two on Firsov's screening length, as in SDTrimSP's manual (Mutzke et al., report IPP 2019-02).", "numerical_checks": "A sample of 89 pairs was searched again, about twice as widely. Atoms with open d shells are the hardest to search, and there is one such atom in 39 of those pairs, and two in 14. Of the sample's 1845 distances, the second search was over 0.05 eV lower at 5 (at worst by 0.08 eV, for Mg–La at 2.2 Å, or 4% of its energy of 2.11 eV), and the first at 4 (at worst by 0.12 eV, for Br–Zr at 2 Å, or 7.1% of its energy of -1.67 eV). At 24 test geometries of 12 pairs, a much finer grid, exact integrals on the same density, and dropping fewer nearly dependent functions each moved r²SCAN's repulsion by at most 0.004 eV, and at most 0.7%.", "lab_check": "This sort of pair hasn't been checked against measurements, which we have only for pairs of noble gases. Pairs of noble gases missed our check against 26 curves of 14 pairs, which were fitted to the scattering of fast beams between 1954 and 1974, and mostly come from one review (Leonas, Sov. Phys. Usp. 15, 266 (1973)). At the middles of those curves, from 0.4 to 78 eV, r²SCAN's closest approach is off by a mean 5.4% (the mark was 5%, the signed mean is +3.7% and the worst 13%), CCSD(T)'s by 5.4% and the ZBL formula's by 9.7%. In its changes between pairs, of a mean 0.61 Å, r²SCAN is off by 21% (the mark was a third), with the right sign in 219 of the 222 over 0.1 Å.", "free_atoms_in_r²SCAN": {"Na": {"spin": 1, "highest_filled_level_eV": -3.11}, "Si": {"spin": 2, "highest_filled_level_eV": -4.9}}, "energies_eV": [{"distance_Å": 0.1, "r²SCAN": 11449.4, "LDA": 11437.5, "PBE0": 11448.6, "ωB97M-V": 11451.7, "Hartree–Fock": 11461.1, "MP2": 11450.7, "CCSD(T)": 11452.1, "ZBL": 10971.8, "Kr–C": 11423.9, "Molière": 10904.6}, {"distance_Å": 0.125, "r²SCAN": 8041.1, "LDA": 8028.9, "PBE0": 8040.0, "ωB97M-V": 8042.9, "Hartree–Fock": 8052.1, "MP2": 8042.3, "CCSD(T)": 8043.7, "ZBL": 7637.7, "Kr–C": 7981.7, "Molière": 7633.9}, {"distance_Å": 0.15, "r²SCAN": 5941.8, "LDA": 5929.7, "PBE0": 5940.7, "ωB97M-V": 5943.5, "Hartree–Fock": 5952.4, "MP2": 5943.5, "CCSD(T)": 5944.7, "ZBL": 5580.3, "Kr–C": 5860.1, "Molière": 5612.8}, {"distance_Å": 0.2, "r²SCAN": 3533.3, "LDA": 3523.3, "PBE0": 3532.6, "ωB97M-V": 3534.9, "Hartree–Fock": 3542.3, "MP2": 3535.5, "CCSD(T)": 3536.2, "ZBL": 3270.5, "Kr–C": 3483.0, "Molière": 3348.5}, {"distance_Å": 0.25, "r²SCAN": 2233.6, "LDA": 2225.5, "PBE0": 2232.7, "ωB97M-V": 2234.6, "Hartree–Fock": 2239.8, "MP2": 2234.7, "CCSD(T)": 2235.1, "ZBL": 2078.3, "Kr–C": 2253.9, "Molière": 2185.0}, {"distance_Å": 0.3, "r²SCAN": 1479.0, "LDA": 1472.2, "PBE0": 1478.2, "ωB97M-V": 1479.6, "Hartree–Fock": 1483.4, "MP2": 1479.4, "CCSD(T)": 1479.7, "ZBL": 1393.7, "Kr–C": 1541.4, "Molière": 1516.5}, {"distance_Å": 0.35, "r²SCAN": 1023.9, "LDA": 1017.9, "PBE0": 1023.0, "ωB97M-V": 1024.2, "Hartree–Fock": 1027.2, "MP2": 1023.9, "CCSD(T)": 1024.1, "ZBL": 972.1, "Kr–C": 1095.8, "Molière": 1100.8}, {"distance_Å": 0.4, "r²SCAN": 740.0, "LDA": 734.6, "PBE0": 739.1, "ωB97M-V": 740.1, "Hartree–Fock": 742.9, "MP2": 740.0, "CCSD(T)": 740.0, "ZBL": 699.2, "Kr–C": 801.8, "Molière": 826.4}, {"distance_Å": 0.45, "r²SCAN": 557.5, "LDA": 552.5, "PBE0": 556.6, "ωB97M-V": 557.5, "Hartree–Fock": 560.2, "MP2": 557.5, "CCSD(T)": 557.6, "ZBL": 515.5, "Kr–C": 600.1, "Molière": 636.4}, {"distance_Å": 0.5, "r²SCAN": 436.6, "LDA": 431.9, "PBE0": 435.8, "ωB97M-V": 436.5, "Hartree–Fock": 439.4, "MP2": 436.8, "CCSD(T)": 436.8, "ZBL": 388.0, "Kr–C": 457.4, "Molière": 499.8}, {"distance_Å": 0.6, "r²SCAN": 273.5, "LDA": 269.8, "PBE0": 273.1, "ωB97M-V": 273.4, "Hartree–Fock": 277.0, "MP2": 274.0, "CCSD(T)": 274.0, "ZBL": 230.8, "Kr–C": 277.7, "Molière": 321.8}, {"distance_Å": 0.7, "r²SCAN": 159.0, "LDA": 156.5, "PBE0": 158.7, "ωB97M-V": 158.9, "Hartree–Fock": 160.9, "MP2": 159.0, "CCSD(T)": 158.9, "ZBL": 144.5, "Kr–C": 176.5, "Molière": 215.5}, {"distance_Å": 0.8, "r²SCAN": 94.65, "LDA": 92.92, "PBE0": 94.63, "ωB97M-V": 94.8, "Hartree–Fock": 95.96, "MP2": 94.6, "CCSD(T)": 94.65, "ZBL": 93.94, "Kr–C": 116.3, "Molière": 148.1}, {"distance_Å": 0.9, "r²SCAN": 58.64, "LDA": 57.29, "PBE0": 58.73, "ωB97M-V": 58.91, "Hartree–Fock": 59.81, "MP2": 58.66, "CCSD(T)": 58.69, "ZBL": 62.91, "Kr–C": 78.9, "Molière": 103.7}, {"distance_Å": 1.0, "r²SCAN": 38.01, "LDA": 36.93, "PBE0": 38.16, "ωB97M-V": 38.26, "Hartree–Fock": 39.13, "MP2": 38.11, "CCSD(T)": 38.12, "ZBL": 43.12, "Kr–C": 54.78, "Molière": 73.66}, {"distance_Å": 1.1, "r²SCAN": 25.74, "LDA": 24.84, "PBE0": 25.91, "ωB97M-V": 25.92, "Hartree–Fock": 26.85, "MP2": 25.91, "CCSD(T)": 25.9, "ZBL": 30.13, "Kr–C": 38.76, "Molière": 52.87}, {"distance_Å": 1.2, "r²SCAN": 18.1, "LDA": 17.31, "PBE0": 18.27, "ωB97M-V": 18.21, "Hartree–Fock": 19.21, "MP2": 18.3, "CCSD(T)": 18.3, "ZBL": 21.4, "Kr–C": 27.86, "Molière": 38.28}, {"distance_Å": 1.3, "r²SCAN": 13.07, "LDA": 12.38, "PBE0": 13.23, "ωB97M-V": 13.16, "Hartree–Fock": 14.19, "MP2": 13.29, "CCSD(T)": 13.29, "ZBL": 15.42, "Kr–C": 20.28, "Molière": 27.91}, {"distance_Å": 1.4, "r²SCAN": 9.534, "LDA": 8.907, "PBE0": 9.675, "ωB97M-V": 9.669, "Hartree–Fock": 10.67, "MP2": 9.748, "CCSD(T)": 9.769, "ZBL": 11.25, "Kr–C": 14.91, "Molière": 20.48}, {"distance_Å": 1.5, "r²SCAN": 6.905, "LDA": 6.325, "PBE0": 7.02, "ωB97M-V": 7.155, "Hartree–Fock": 8.024, "MP2": 7.096, "CCSD(T)": 7.133, "ZBL": 8.309, "Kr–C": 11.06, "Molière": 15.1}, {"distance_Å": 1.6, "r²SCAN": 4.859, "LDA": 4.324, "PBE0": 4.948, "ωB97M-V": 5.105, "Hartree–Fock": 5.932, "MP2": 5.024, "CCSD(T)": 5.066, "ZBL": 6.201, "Kr–C": 8.266, "Molière": 11.18}, {"distance_Å": 1.8, "r²SCAN": 1.934, "LDA": 1.513, "PBE0": 2.0, "ωB97M-V": 2.15, "Hartree–Fock": 2.869, "MP2": 2.056, "CCSD(T)": 2.101, "ZBL": 3.558, "Kr–C": 4.693, "Molière": 6.205}, {"distance_Å": 2.0, "r²SCAN": 0.133, "LDA": -0.157, "PBE0": 0.217, "ωB97M-V": 0.36, "Hartree–Fock": 0.956, "MP2": 0.248, "CCSD(T)": 0.292, "ZBL": 2.114, "Kr–C": 2.712, "Molière": 3.486}, {"distance_Å": 2.2, "r²SCAN": -0.875, "LDA": -1.06, "PBE0": -0.768, "ωB97M-V": -0.624, "Hartree–Fock": -0.129, "MP2": -0.748, "CCSD(T)": -0.707, "ZBL": 1.295, "Kr–C": 1.587, "Molière": 1.978}, {"distance_Å": 2.4, "r²SCAN": -1.367, "LDA": -1.482, "PBE0": -1.244, "ωB97M-V": -1.1, "Hartree–Fock": -0.674, "MP2": -1.227, "CCSD(T)": -1.189, "ZBL": 0.814, "Kr–C": 0.938, "Molière": 1.132}], "closest_approach": {"about": "The turning point of a head-on collision with that energy in the centre-of-mass frame, by interpolating each method's energies.", "values": [{"energy_eV": 1, "distance_Å": {"r²SCAN": 1.89, "LDA": 1.851, "PBE0": 1.898, "ωB97M-V": 1.915, "Hartree–Fock": 1.994, "MP2": 1.903, "CCSD(T)": 1.908, "ZBL": 2.31, "Kr–C": 2.375, "Molière": 2.445}, "formulas'_errors_in_%_of_r²SCAN's_distance": {"ZBL": 22.2, "Kr–C": 25.7, "Molière": 29.3}, "of_the_methods_but_Hartree–Fock": {"spread_in_%_of_r²SCAN's_distance": 3.4, "against_ZBL": "all stop the atoms closer together"}}, {"energy_eV": 3, "distance_Å": {"r²SCAN": 1.715, "LDA": 1.682, "PBE0": 1.72, "ωB97M-V": 1.732, "Hartree–Fock": 1.789, "MP2": 1.725, "CCSD(T)": 1.728, "ZBL": 1.864, "Kr–C": 1.963, "Molière": 2.053}, "formulas'_errors_in_%_of_r²SCAN's_distance": {"ZBL": 8.7, "Kr–C": 14.4, "Molière": 19.7}, "of_the_methods_but_Hartree–Fock": {"spread_in_%_of_r²SCAN's_distance": 2.9, "against_ZBL": "all stop the atoms closer together"}}, {"energy_eV": 10, "distance_Å": {"r²SCAN": 1.385, "LDA": 1.365, "PBE0": 1.389, "ωB97M-V": 1.389, "Hartree–Fock": 1.423, "MP2": 1.392, "CCSD(T)": 1.392, "ZBL": 1.438, "Kr–C": 1.534, "Molière": 1.638}, "formulas'_errors_in_%_of_r²SCAN's_distance": {"ZBL": 3.9, "Kr–C": 10.8, "Molière": 18.2}, "of_the_methods_but_Hartree–Fock": {"spread_in_%_of_r²SCAN's_distance": 2.0, "against_ZBL": "all stop the atoms closer together"}}, {"energy_eV": 30, "distance_Å": {"r²SCAN": 1.059, "LDA": 1.051, "PBE0": 1.061, "ωB97M-V": 1.061, "Hartree–Fock": 1.069, "MP2": 1.061, "CCSD(T)": 1.061, "ZBL": 1.101, "Kr–C": 1.177, "Molière": 1.277}, "formulas'_errors_in_%_of_r²SCAN's_distance": {"ZBL": 3.9, "Kr–C": 11.1, "Molière": 20.5}, "of_the_methods_but_Hartree–Fock": {"spread_in_%_of_r²SCAN's_distance": 1.0, "against_ZBL": "all stop the atoms closer together"}}, {"energy_eV": 100, "distance_Å": {"r²SCAN": 0.789, "LDA": 0.785, "PBE0": 0.789, "ωB97M-V": 0.789, "Hartree–Fock": 0.792, "MP2": 0.789, "CCSD(T)": 0.789, "ZBL": 0.785, "Kr–C": 0.838, "Molière": 0.911}, "formulas'_errors_in_%_of_r²SCAN's_distance": {"ZBL": -0.5, "Kr–C": 6.2, "Molière": 15.4}, "of_the_methods_but_Hartree–Fock": {"spread_in_%_of_r²SCAN's_distance": 0.5, "against_ZBL": "all stop the atoms farther apart"}}, {"energy_eV": 300, "distance_Å": {"r²SCAN": 0.581, "LDA": 0.578, "PBE0": 0.581, "ωB97M-V": 0.581, "Hartree–Fock": 0.583, "MP2": 0.581, "CCSD(T)": 0.581, "ZBL": 0.548, "Kr–C": 0.584, "Molière": 0.617}, "formulas'_errors_in_%_of_r²SCAN's_distance": {"ZBL": -5.7, "Kr–C": 0.5, "Molière": 6.2}, "of_the_methods_but_Hartree–Fock": {"spread_in_%_of_r²SCAN's_distance": 0.5, "against_ZBL": "all stop the atoms farther apart"}}, {"energy_eV": 1000, "distance_Å": {"r²SCAN": 0.3534, "LDA": 0.3526, "PBE0": 0.3533, "ωB97M-V": 0.3535, "Hartree–Fock": 0.3539, "MP2": 0.3534, "CCSD(T)": 0.3535, "ZBL": 0.3459, "Kr–C": 0.3642, "Molière": 0.3662}, "formulas'_errors_in_%_of_r²SCAN's_distance": {"ZBL": -2.1, "Kr–C": 3.1, "Molière": 3.6}, "of_the_methods_but_Hartree–Fock": {"spread_in_%_of_r²SCAN's_distance": 0.3, "against_ZBL": "all stop the atoms farther apart"}}, {"energy_eV": 3000, "distance_Å": {"r²SCAN": 0.2172, "LDA": 0.2169, "PBE0": 0.2172, "ωB97M-V": 0.2173, "Hartree–Fock": 0.2175, "MP2": 0.2173, "CCSD(T)": 0.2173, "ZBL": 0.209, "Kr–C": 0.2163, "Molière": 0.2121}, "formulas'_errors_in_%_of_r²SCAN's_distance": {"ZBL": -3.8, "Kr–C": -0.4, "Molière": -2.4}, "of_the_methods_but_Hartree–Fock": {"spread_in_%_of_r²SCAN's_distance": 0.2, "against_ZBL": "all stop the atoms farther apart"}}]}, "momentum_transfer_cross_section": {"about": "The classical scattering integral of 1 − cos θ over the impact area, at that energy in the centre-of-mass frame, by our own quadrature. A calculated curve counts only where it's positive, so the pair's attraction is left out. The nuclear stopping is the energy that the moving atom loses to one at rest, integrated over the impact area, and so is that area times half its loss in a head-on collision. It's for the elements' mean masses, and leaves out electronic stopping.", "values": [{"energy_eV": 100, "area_Å²": {"r²SCAN": 2.35, "LDA": 2.33, "PBE0": 2.35, "ωB97M-V": 2.35, "Hartree–Fock": 2.37, "MP2": 2.35, "CCSD(T)": 2.35, "ZBL": 2.42, "Kr–C": 2.76, "Molière": 3.28}, "formulas'_errors_in_%_of_r²SCAN's_area": {"ZBL": 2.8, "Kr–C": 17.6, "Molière": 39.5}, "nuclear_stopping": {"Na on Si": {"energy_in_the_laboratory_eV": 182, "eV_Å²": {"r²SCAN": 212.0, "ZBL": 218.0}}, "Si on Na": {"energy_in_the_laboratory_eV": 222, "eV_Å²": {"r²SCAN": 258.0, "ZBL": 266.0}}}}, {"energy_eV": 300, "area_Å²": {"r²SCAN": 1.33, "LDA": 1.32, "PBE0": 1.33, "ωB97M-V": 1.33, "Hartree–Fock": 1.34, "MP2": 1.33, "CCSD(T)": 1.33, "ZBL": 1.23, "Kr–C": 1.4, "Molière": 1.62}, "formulas'_errors_in_%_of_r²SCAN's_area": {"ZBL": -7.3, "Kr–C": 5.5, "Molière": 21.8}, "nuclear_stopping": {"Na on Si": {"energy_in_the_laboratory_eV": 546, "eV_Å²": {"r²SCAN": 359.0, "ZBL": 333.0}}, "Si on Na": {"energy_in_the_laboratory_eV": 666, "eV_Å²": {"r²SCAN": 439.0, "ZBL": 406.0}}}}, {"energy_eV": 1000, "area_Å²": {"r²SCAN": 0.56, "LDA": 0.557, "PBE0": 0.56, "ωB97M-V": 0.56, "Hartree–Fock": 0.563, "MP2": 0.56, "CCSD(T)": 0.56, "ZBL": 0.523, "Kr–C": 0.587, "Molière": 0.623}, "formulas'_errors_in_%_of_r²SCAN's_area": {"ZBL": -6.7, "Kr–C": 4.7, "Molière": 11.1}, "nuclear_stopping": {"Na on Si": {"energy_in_the_laboratory_eV": 1819, "eV_Å²": {"r²SCAN": 505.0, "ZBL": 471.0}}, "Si on Na": {"energy_in_the_laboratory_eV": 2222, "eV_Å²": {"r²SCAN": 616.0, "ZBL": 575.0}}}}, {"energy_eV": 3000, "area_Å²": {"r²SCAN": 0.222, "LDA": 0.221, "PBE0": 0.222, "ωB97M-V": 0.222, "Hartree–Fock": 0.223, "MP2": 0.222, "CCSD(T)": 0.222, "ZBL": 0.208, "Kr–C": 0.227, "Molière": 0.225}, "formulas'_errors_in_%_of_r²SCAN's_area": {"ZBL": -6.2, "Kr–C": 2.4, "Molière": 1.2}, "nuclear_stopping": {"Na on Si": {"energy_in_the_laboratory_eV": 5456, "eV_Å²": {"r²SCAN": 600.0, "ZBL": 562.0}}, "Si on Na": {"energy_in_the_laboratory_eV": 6665, "eV_Å²": {"r²SCAN": 732.0, "ZBL": 687.0}}}}]}, "electronic_states": {"about": "In r²SCAN. The screening is the energy as a share of the bare nuclei's repulsion. The spin is the excess of electrons with one spin over those with the other, or 2S. Where S² is well over S(S + 1), the determinant mixes several spin states, and its spin needn't be the true ground state's. Other methods' spins are given where their lowest configuration's differs. A dipole is positive if the second atom's end is. The next configuration's energy is over the lowest's, and is given only where one that was run lies within 1 eV. It has to differ in its numbers of σ, π, δ or φ electrons, or of doubly filled orbitals.", "values": [{"distance_Å": 0.1, "screening": 0.516, "electrons": "13 σ, 12 π", "spin": 1, "S²": 0.75, "highest_filled_level_eV": -2.47, "dipole_D": 2.65, "starts_tried": 7}, {"distance_Å": 0.125, "screening": 0.453, "electrons": "13 σ, 12 π", "spin": 1, "S²": 0.75, "highest_filled_level_eV": -2.64, "dipole_D": 2.31, "starts_tried": 8}, {"distance_Å": 0.15, "screening": 0.402, "electrons": "13 σ, 12 π", "spin": 1, "S²": 0.75, "highest_filled_level_eV": -2.91, "dipole_D": 1.97, "starts_tried": 6}, {"distance_Å": 0.2, "screening": 0.319, "electrons": "13 σ, 12 π", "spin": 1, "S²": 0.75, "highest_filled_level_eV": -3.56, "dipole_D": 1.46, "starts_tried": 6}, {"distance_Å": 0.25, "screening": 0.252, "electrons": "13 σ, 12 π", "spin": 1, "S²": 0.75, "highest_filled_level_eV": -4.16, "dipole_D": 1.19, "starts_tried": 5}, {"distance_Å": 0.3, "screening": 0.2, "electrons": "13 σ, 12 π", "spin": 1, "S²": 0.75, "highest_filled_level_eV": -4.61, "dipole_D": 1.1, "starts_tried": 5}, {"distance_Å": 0.35, "screening": 0.162, "electrons": "13 σ, 12 π", "spin": 1, "S²": 0.75, "highest_filled_level_eV": -4.89, "dipole_D": 1.11, "starts_tried": 5}, {"distance_Å": 0.4, "screening": 0.133, "electrons": "13 σ, 12 π", "spin": 1, "S²": 0.76, "highest_filled_level_eV": -5.08, "dipole_D": 1.03, "starts_tried": 5}, {"distance_Å": 0.45, "screening": 0.113, "electrons": "13 σ, 12 π", "spin": 1, "S²": 0.76, "highest_filled_level_eV": -5.29, "dipole_D": 0.78, "starts_tried": 6}, {"distance_Å": 0.5, "screening": 0.0984, "electrons": "13 σ, 12 π", "spin": 1, "S²": 0.76, "highest_filled_level_eV": -5.53, "dipole_D": 0.63, "starts_tried": 7}, {"distance_Å": 0.6, "screening": 0.074, "electrons": "14 σ, 11 π", "spin": 1, "S²": 0.77, "highest_filled_level_eV": -4.97, "dipole_D": -1.71, "starts_tried": 10}, {"distance_Å": 0.7, "screening": 0.0502, "electrons": "14 σ, 11 π", "spin": 1, "S²": 0.76, "highest_filled_level_eV": -4.17, "dipole_D": -3.12, "next_configuration_eV": 0.2, "starts_tried": 10}, {"distance_Å": 0.8, "screening": 0.0341, "electrons": "15 σ, 10 π", "spin": 3, "S²": 3.75, "highest_filled_level_eV": -4.3, "dipole_D": -1.25, "spin_in_other_methods": {"ωB97M-V": 1}, "next_configuration_eV": 0.12, "starts_tried": 10}, {"distance_Å": 0.9, "screening": 0.0238, "electrons": "15 σ, 10 π", "spin": 3, "S²": 3.75, "highest_filled_level_eV": -4.27, "dipole_D": -1.37, "spin_in_other_methods": {"ωB97M-V": 1}, "next_configuration_eV": 0.2, "starts_tried": 11}, {"distance_Å": 1.0, "screening": 0.0171, "electrons": "15 σ, 10 π", "spin": 3, "S²": 3.75, "highest_filled_level_eV": -4.2, "dipole_D": -1.45, "spin_in_other_methods": {"ωB97M-V": 1}, "next_configuration_eV": 0.17, "starts_tried": 11}, {"distance_Å": 1.1, "screening": 0.0128, "electrons": "15 σ, 10 π", "spin": 3, "S²": 3.75, "highest_filled_level_eV": -4.11, "dipole_D": -1.53, "spin_in_other_methods": {"ωB97M-V": 1}, "next_configuration_eV": 0.11, "starts_tried": 11}, {"distance_Å": 1.2, "screening": 0.0098, "electrons": "15 σ, 10 π", "spin": 3, "S²": 3.75, "highest_filled_level_eV": -4.03, "dipole_D": -1.66, "spin_in_other_methods": {"LDA": 1, "ωB97M-V": 1}, "next_configuration_eV": 0.07, "starts_tried": 12}, {"distance_Å": 1.3, "screening": 0.00766, "electrons": "15 σ, 10 π", "spin": 3, "S²": 3.75, "highest_filled_level_eV": -3.97, "dipole_D": -1.89, "spin_in_other_methods": {"LDA": 1, "ωB97M-V": 1}, "next_configuration_eV": 0.08, "starts_tried": 12}, {"distance_Å": 1.4, "screening": 0.00602, "electrons": "15 σ, 10 π", "spin": 3, "S²": 3.75, "highest_filled_level_eV": -3.94, "dipole_D": -2.28, "spin_in_other_methods": {"ωB97M-V": 1}, "next_configuration_eV": 0.15, "starts_tried": 12}, {"distance_Å": 1.5, "screening": 0.00467, "electrons": "15 σ, 10 π", "spin": 3, "S²": 3.75, "highest_filled_level_eV": -3.94, "dipole_D": -2.79, "spin_in_other_methods": {"ωB97M-V": 1}, "next_configuration_eV": 0.3, "starts_tried": 12}, {"distance_Å": 1.6, "screening": 0.00351, "electrons": "15 σ, 10 π", "spin": 3, "S²": 3.75, "highest_filled_level_eV": -3.96, "dipole_D": -3.39, "next_configuration_eV": 0.5, "starts_tried": 12}, {"distance_Å": 1.8, "screening": 0.00157, "electrons": "15 σ, 10 π", "spin": 3, "S²": 3.75, "highest_filled_level_eV": -4.07, "dipole_D": -4.51, "starts_tried": 12}, {"distance_Å": 2.0, "screening": 0.00012, "electrons": "15 σ, 10 π", "spin": 3, "S²": 3.75, "highest_filled_level_eV": -4.2, "dipole_D": -5.36, "starts_tried": 12}, {"distance_Å": 2.2, "screening": -0.000868, "electrons": "15 σ, 10 π", "spin": 3, "S²": 3.75, "highest_filled_level_eV": -4.06, "dipole_D": -6.01, "starts_tried": 12}, {"distance_Å": 2.4, "screening": -0.00148, "electrons": "15 σ, 10 π", "spin": 3, "S²": 3.75, "highest_filled_level_eV": -3.88, "dipole_D": -6.6, "next_configuration_eV": 0.97, "starts_tried": 13}]}, "convergence_with_the_basis": [{"distance_Å": 0.2, "r²SCAN_eV": {"double_zeta": 3559.5, "triple_zeta": 3533.3, "quadruple_zeta": 3532.3}, "triple_over_quadruple_in_%": 0.0}, {"distance_Å": 0.6, "r²SCAN_eV": {"double_zeta": 275.0, "triple_zeta": 273.5, "quadruple_zeta": 273.4}, "triple_over_quadruple_in_%": 0.0}, {"distance_Å": 1.1, "r²SCAN_eV": {"double_zeta": 25.95, "triple_zeta": 25.74, "quadruple_zeta": 25.73}, "triple_over_quadruple_in_%": 0.1}, {"distance_Å": 1.8, "r²SCAN_eV": {"double_zeta": 1.943, "triple_zeta": 1.934, "quadruple_zeta": 1.931}, "triple_over_quadruple_in_%": 0.1}], "against_VASP": {"about": "How close VASP's PAW files can come. These are other runs than those above: r²SCAN without spin and with Fermi smearing of 0.3 eV, for the pair and its atoms, so that both codes treat spin and occupations alike. The values are free energies. VASP had its PBE-made files, a cubic box of 11 Å and the stated cutoff. Its error is against PySCF with all electrons, and includes those of its frozen cores, its overlapping spheres, its cutoff and its box, and that of PySCF's basis. The box's reached 3.5% in tests with Cs, at 3 eV. VASP's error is given as a percentage only where the all-electron repulsion is over 3 eV. A null is a run that didn't converge or finish, as VASP's may not where its spheres overlap far.", "values": [{"distance_Å": 0.6, "all_electrons_eV": 273.3, "VASP_eV": {"Na and Si at 400 eV": 39.1, "Na_pv and Si at 400 eV": 102.7, "Na_sv_GW and Si_sv_GW at 900 eV": 460.5}, "error_in_%": {"Na and Si at 400 eV": -85.7, "Na_pv and Si at 400 eV": -62.4, "Na_sv_GW and Si_sv_GW at 900 eV": 68.5}}, {"distance_Å": 0.7, "all_electrons_eV": 158.7, "VASP_eV": {"Na and Si at 400 eV": 31.61, "Na_pv and Si at 400 eV": 63.89, "Na_sv_GW and Si_sv_GW at 900 eV": 255.0}, "error_in_%": {"Na and Si at 400 eV": -80.1, "Na_pv and Si at 400 eV": -59.7, "Na_sv_GW and Si_sv_GW at 900 eV": 60.7}}, {"distance_Å": 0.8, "all_electrons_eV": 94.45, "VASP_eV": {"Na and Si at 400 eV": 27.24, "Na_pv and Si at 400 eV": 43.8, "Na_sv_GW and Si_sv_GW at 900 eV": 142.6}, "error_in_%": {"Na and Si at 400 eV": -71.2, "Na_pv and Si at 400 eV": -53.6, "Na_sv_GW and Si_sv_GW at 900 eV": 51.0}}, {"distance_Å": 0.9, "all_electrons_eV": 58.5, "VASP_eV": {"Na and Si at 400 eV": 23.92, "Na_pv and Si at 400 eV": 32.82, "Na_sv_GW and Si_sv_GW at 900 eV": 82.33}, "error_in_%": {"Na and Si at 400 eV": -59.1, "Na_pv and Si at 400 eV": -43.9, "Na_sv_GW and Si_sv_GW at 900 eV": 40.7}}, {"distance_Å": 1.0, "all_electrons_eV": 37.84, "VASP_eV": {"Na and Si at 400 eV": 20.63, "Na_pv and Si at 400 eV": 25.93, "Na_sv_GW and Si_sv_GW at 900 eV": 49.59}, "error_in_%": {"Na and Si at 400 eV": -45.5, "Na_pv and Si at 400 eV": -31.5, "Na_sv_GW and Si_sv_GW at 900 eV": 31.0}}, {"distance_Å": 1.1, "all_electrons_eV": 25.52, "VASP_eV": {"Na and Si at 400 eV": 17.29, "Na_pv and Si at 400 eV": 20.73, "Na_sv_GW and Si_sv_GW at 900 eV": 31.11}, "error_in_%": {"Na and Si at 400 eV": -32.3, "Na_pv and Si at 400 eV": -18.8, "Na_sv_GW and Si_sv_GW at 900 eV": 21.9}}, {"distance_Å": 1.2, "all_electrons_eV": 17.85, "VASP_eV": {"Na and Si at 400 eV": 14.12, "Na_pv and Si at 400 eV": 16.36, "Na_sv_GW and Si_sv_GW at 900 eV": 20.33}, "error_in_%": {"Na and Si at 400 eV": -20.9, "Na_pv and Si at 400 eV": -8.3, "Na_sv_GW and Si_sv_GW at 900 eV": 13.9}}, {"distance_Å": 1.3, "all_electrons_eV": 12.83, "VASP_eV": {"Na and Si at 400 eV": 11.27, "Na_pv and Si at 400 eV": 12.61, "Na_sv_GW and Si_sv_GW at 900 eV": 13.9}, "error_in_%": {"Na and Si at 400 eV": -12.1, "Na_pv and Si at 400 eV": -1.7, "Na_sv_GW and Si_sv_GW at 900 eV": 8.4}}, {"distance_Å": 1.4, "all_electrons_eV": 9.368, "VASP_eV": {"Na and Si at 400 eV": 8.82, "Na_pv and Si at 400 eV": 9.479, "Na_sv_GW and Si_sv_GW at 900 eV": 9.876}, "error_in_%": {"Na and Si at 400 eV": -5.8, "Na_pv and Si at 400 eV": 1.2, "Na_sv_GW and Si_sv_GW at 900 eV": 5.4}}, {"distance_Å": 1.5, "all_electrons_eV": 6.865, "VASP_eV": {"Na and Si at 400 eV": 6.747, "Na_pv and Si at 400 eV": 6.987, "Na_sv_GW and Si_sv_GW at 900 eV": 7.145}, "error_in_%": {"Na and Si at 400 eV": -1.7, "Na_pv and Si at 400 eV": 1.8, "Na_sv_GW and Si_sv_GW at 900 eV": 4.1}}, {"distance_Å": 1.6, "all_electrons_eV": 4.981, "VASP_eV": {"Na and Si at 400 eV": 5.02, "Na_pv and Si at 400 eV": 5.047, "Na_sv_GW and Si_sv_GW at 900 eV": 5.164}, "error_in_%": {"Na and Si at 400 eV": 0.8, "Na_pv and Si at 400 eV": 1.3, "Na_sv_GW and Si_sv_GW at 900 eV": 3.7}}, {"distance_Å": 1.8, "all_electrons_eV": 2.346, "VASP_eV": {"Na and Si at 400 eV": 2.416, "Na_pv and Si at 400 eV": 2.372, "Na_sv_GW and Si_sv_GW at 900 eV": 2.463}}]}, "run_times": ["a free atom's levels in PySCF, in r²SCAN and then Hartree–Fock, to choose its frozen core, 2 runs (1 atoms): 2 to 3 s each on 16 vCPUs (AMD EPYC).", "all-electron runs of a free atom in PySCF: a search of its configurations in r²SCAN, and then LDA, PBE0, ωB97M-V, Hartree–Fock, MP2 and CCSD(T), 2 runs (1 atoms): 11 to 12 s each on 16 vCPUs (AMD EPYC).", "all-electron runs of the pair at each distance in PySCF: a search of its configurations in r²SCAN, and then LDA, PBE0, ωB97M-V, Hartree–Fock, MP2 and CCSD(T) (2 atoms): 776 s on 16 vCPUs (AMD EPYC).", "a search of the pair's configurations, in all-electron Hartree–Fock in PySCF (2 atoms): 68 s on 16 vCPUs (AMD EPYC).", "a wider search of the pair's configurations, in all-electron r²SCAN in PySCF (2 atoms): 69 s on 16 vCPUs (AMD EPYC).", "all-electron r²SCAN single points without spin in PySCF, of the pair and its atoms (2 atoms): 22 s on 16 vCPUs (AMD EPYC)."]}